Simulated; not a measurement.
{"material": "amorphous Si₈₂Y₁₈ oxynitride with 9% N", "family": "silicate, aluminate and oxynitride glasses", "design": {"Al": 0, "Mg": 0, "Sr": 0, "La": 0, "Y": 18, "Sc": 0, "Ta": 0, "Ti": 0, "nitrogen": 9}, "nominal_atomic_percent": {"Si": 29.0, "Y": 6.37, "O": 58.82, "N": 5.82}, "method": "A learned potential (a NEP fitted to r²SCAN) cooled 16 melts of about 400 atoms from 4083 K at 7 K/ps in LAMMPS. Anions were kept from pairing in the melts, and any percentage of N in the name is of the anions. The densities and neighbours are the potential's, at 300 K, over the 16 that stayed amorphous. The mean coordination counts the anions around a cation, which lie within 2.1 Å of Si and 3 Å of Y, or 0.1 Å more for nitrogen. The neighbours are counted in the same way. The rest are means over small cells, which the potential quenched faster. r²SCAN in the DFT code relaxed the atoms without spin, in a cell whose volume the potential had set, and HSE06 was run on the result. A gap lies between a cell's highest filled and lowest empty levels at Γ, so tail and defect states count. The formation energy is from the elements' crystals and O₂ and N₂ molecules, with no correction. The quench is many orders of magnitude faster than any real melt's, and the glass has no hydrogen or pores, so a deposited film may be denser or lighter. This composition may crystallise, unmix or lose nitrogen when it is really melted.", "check_against_measurements": {"summary": "This method's density was compared with 56 measurements on bulk silicate, aluminate and oxynitride glasses, of which 23 were new after the potential's last refit. It was 4% low on average and 11% low at worst, in the only glass with Ta, and a change between two glasses was off by 3.7% (root mean square). Only one glass had Ti, and every one with nitrogen also had Mg, Sr, Sc, Y or La. The number density is the same quantity over the known mean mass, so it has the same errors. No deposited film was compared, and nor was any gap, formation energy or coordination number.", "properties": {"density": {"bar": "met", "least_change_taken_as_resolved": "8%"}, "number density": {"bar": "met", "least_change_taken_as_resolved": "8%"}}}, "density_g_per_cm3": {"mean": 2.805, "standard_error": 0.015}, "atoms_per_nm3": {"mean": 70.329, "standard_error": 0.356}, "mean_coordination": {"mean": 4.376, "standard_error": 0.005}, "formation_energy_ev_per_atom": {"mean": -2.849, "standard_error": 0.012}, "r2scan_gap_ev": {"mean": 3.65, "standard_error": 0.125}, "hse06_gap_ev": {"mean": 4.584, "standard_error": 0.14}, "each_glass_density_g_per_cm3": [2.762, 2.744, 2.829, 2.633, 2.82, 2.865, 2.805, 2.839, 2.812, 2.874, 2.845, 2.791, 2.836, 2.795, 2.859, 2.771], "neighbours": {"Si": {"O": {"number": 3.493, "distance_angstrom": 1.633}, "N": {"number": 0.51, "distance_angstrom": 1.718}}, "Y": {"O": {"number": 5.569, "distance_angstrom": 2.362}, "N": {"number": 0.512, "distance_angstrom": 2.463}}}, "small_cells": {"asked": 6, "relaxed": 6, "with_hse06": 6, "whose_relaxation_ended_early": 0, "with_crystalline_order": 0}, "run_times": ["a learned potential's quench at 7 K/ps in LAMMPS, 4 melts to a run, 4 runs (399 to 401 atoms): 3,990 to 5,151 s each on 4 vCPUs (AMD EPYC).", "a learned potential's quench of 6 small cells in LAMMPS (82 atoms): 222 s on 4 vCPUs (AMD EPYC).", "r²SCAN relaxation, 6 runs (79 to 82 atoms): 44 to 104 s each on 16 vCPUs (Intel Xeon).", "r²SCAN single point, 6 runs (79 to 82 atoms): 8 to 15 s each on 16 vCPUs (Intel Xeon).", "HSE06 single point, 6 runs (79 to 82 atoms): 17 to 31 s each on 16 vCPUs (Intel Xeon)."]}